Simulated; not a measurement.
{"formula": "MgNb3O8", "space_group": "Cm", "property": "surface energy and band edges", "of": {"face": "(0 1 0)", "termination": "MgNb3O8, with MgNb3O8 at 1.96 Å beneath it as cut"}, "method": {"name": "r²SCAN on a slab, with HSE06 for the band edges that are marked so", "program": "dft", "known_error": "Magnets with a gap are untested, and on ten faces of other crystals ionisation energies were on average 0.8 eV too low in r²SCAN and 0.4 eV off in HSE06, and up to 1.7 and 1.1 too low."}, "notes": ["The slab was started in the crystal's magnetic order, and no other was tried at the face.", "The cut breaks 7.4 Nb–O (1.99 to 2.02 Å) and 2.5 Mg–O (2.08 Å) bonds per nm², for the two new faces together.", "The slab's atoms weren't shaken in DFT, so any distortion that orders the orbitals at the face may have been missed. In our tests with a U on six faces whose ions have a choice of orbitals, shaking lowered two surface energies, by 12 and 23%.", "The slab is bare and stoichiometric. A learned potential (PET-OMat) chose its cut and starting positions, from which r²SCAN relaxed it, with its middle held. A reconstruction may have been missed.", "The remaining notes are on the crystal's structure and ground state.", "r²SCAN can choose the wrong magnetic order, or give one to a crystal that really has none."], "caution": "The crystal's structure or ground state is in some doubt; see the notes after the results.", "values": {"surface_energy_J_per_m2": 0.83, "ionisation_energy_eV": 3.72, "electron_affinity_eV": 3.57, "ionisation_energy_hse06_eV": 4.28, "electron_affinity_hse06_eV": 3.57, "gap_at_face_eV": 0.15, "tensile_surface_stress_averaged_over_directions_N_per_m": 2.1, "outer_atoms_move_out_from_slab_middle_A": {"O": {"least": -0.2, "greatest": 0.44}, "Nb": {"least": -0.17, "greatest": 0.03}, "Mg": -0.01}}, "structure": {"cell": {"a": 12.598, "b": 3.922, "c": 6.759, "beta": 106.79}, "sites": [["Mg", "2a", 0, 0, 0], ["Nb", "2a", 0.0941, 0, 0.5756], ["Nb", "2a", 0.301, 0, 0.0161], ["Nb", "2a", 0.3999, 0, 0.6035], ["O", "2a", 0.061, 0, 0.3036], ["O", "2a", 0.1474, 0, 0.9294], ["O", "2a", 0.2541, 0, 0.6559], ["O", "2a", 0.3394, 0, 0.3124], ["O", "2a", 0.4478, 0, 0.9309], ["O", "2a", 0.5684, 0, 0.6151], ["O", "2a", 0.8271, 0, 0.0106], ["O", "2a", 0.9385, 0, 0.6456]], "relaxed_in": "r²SCAN", "starting_structure": "a calculated one from the Alexandria database", "slab": {"atoms": 216, "thickness_A": 17.6, "surface_cell": {"a": 6.76, "b": 24.13, "gamma": 91.2}}}, "ground_state": {"method": "r²SCAN", "program": "dft", "energy_above_hull_meV_per_atom": 56, "magnetic_order": "antiferromagnetic"}, "notes_on_the_results": {"notes": ["Another cut of this face gives 0.88 J/m².", "The remaining notes are on the crystal's structure and ground state.", "In r²SCAN, a gap as narrow as this crystal's is often half the real one, or less."]}, "run_times": {"this_property": ["The learned potential PET-OMat, first guess at the structure, which DFT may not use (24 atoms): 12 s on 4 vCPUs (AMD EPYC).", "The learned potential PET-OMat, screening and relaxations of candidate slabs, 5 runs: from 8 s (at most 96 atoms) to 11 min (at most 96 atoms, 12 faces) on 16 vCPUs (AMD EPYC), summing to 22 min.", "r²SCAN single point, 20 runs (spin-polarised): from 24 s (24 atoms, 120 k-points) to 17 min (96 atoms, 35 k-points, cell with vacuum) on 16 vCPUs (AMD EPYC), summing to 1.7 h.", "r²SCAN single point, 4 runs (spin-polarised, cell with vacuum): from 7.3 min (144 atoms, 35 k-points) to 35 min (216 atoms, 24 k-points) on 32 vCPUs, summing to 78 min.", "r²SCAN relaxation in a fixed cell, with its SCF unconverged (96 atoms, 6 k-points, spin-polarised, cell with vacuum, 4 steps): 77 min on 16 vCPUs (AMD EPYC).", "r²SCAN relaxation in a fixed cell, unfinished (96 atoms, 6 k-points, spin-polarised, cell with vacuum): 5.0 h on 32 vCPUs (AMD EPYC).", "r²SCAN relaxation in a fixed cell, 10 runs (spin-polarised, cell with vacuum): from 4.5 min (48 atoms, 30 k-points, 5 steps) to 40 min (216 atoms, 4 k-points, 12 steps) on 16 vCPUs (AMD EPYC), summing to 2.1 h.", "r²SCAN relaxation in a fixed cell, 2 runs (spin-polarised, cell with vacuum): 17 min (144 atoms, 15 k-points, 11 steps) and 42 min (216 atoms, 12 k-points, 7 steps) on 32 vCPUs.", "HSE06 single point with band energies, 5 runs (24 atoms, 24 k-points, spin-polarised): from 84 s (bands at 11 k-points) to 2.5 min (bands at 15 k-points) on 16 vCPUs (AMD EPYC), summing to 9.0 min.", "PBEsol+U single point, 2 runs (24 atoms, 12 k-points, spin-polarised): 10 to 14 s each on 4 vCPUs (AMD EPYC).", "PBEsol+U search for the lowest filling of the orbitals (24 atoms, 12 k-points, spin-polarised, light settings): 77 s on 4 vCPUs (AMD EPYC).", "r²SCAN single point with band energies, 3 runs (spin-polarised): from 10 s (24 atoms, 24 k-points, bands at 1 k-point) to 24 min (216 atoms, 10 k-points, bands at 11 k-points, cell with vacuum) on 16 vCPUs (AMD EPYC), summing to 24 min.", "r²SCAN single point with band energies (216 atoms, 24 k-points, bands at 11 k-points, spin-polarised, cell with vacuum): 46 min on 32 vCPUs (Intel Xeon).", "HSE06 single point, 2 runs (spin-polarised, cell with vacuum): 9.4 min (96 atoms, 6 k-points) and 16 min (144 atoms, 3 k-points) on 32 vCPUs.", "HSE06 single point, 2 runs (spin-polarised, cell with vacuum): 9.7 min (48 atoms, 12 k-points) and 21 min (144 atoms, 3 k-points) on 16 vCPUs (AMD EPYC).", "Together these used 376 vCPU-hours.", "These runs were for 5 cuts of its faces together."]}}